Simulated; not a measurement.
{"formula": "Y2IrSi2", "space_group": "P4/mbm", "property": "Mössbauer parameters", "of": {"nucleus": "193Ir"}, "method": {"name": "r²SCAN", "program": "our DFT code", "known_error": "These runs use's own PAW data, which differ from the ground state's."}, "notes": ["Spin–orbit coupling is left out, which can move the gradients at and beside Ir. In our tests it moved some heavy elements' by next to nothing, and Bi's in Bi₂Se₃ by over half."], "caution": "The crystal's structure or ground state is in some doubt; see the notes after the results.", "values": {"sites": {"Ir": {"isomer_shift_mm_per_s": -0.05, "quadrupole_splitting_mm_per_s": 0.86, "Vzz_1e21_V_per_m2": 5.55, "asymmetry": 0, "Vzz_axis": "along c"}}}, "structure": {"cell": {"a": 6.498, "c": 4.475}, "sites": [["Y", "4g", 0.1756, 0.6756, 0], ["Ir", "2b", 0, 0, 0.5], ["Si", "4h", 0.3666, 0.8666, 0.5]], "relaxed_in": "r²SCAN", "starting_structure": "a calculated one from the Open Quantum Materials Database"}, "ground_state": {"method": "r²SCAN", "program": "our DFT code", "energy_above_hull_meV_per_atom": 33, "magnetic_order": "none"}, "repeats": [{"of": "a Mössbauer calculation", "report": ["Mössbauer parameters of ¹⁹³Ir, by VASP in r²SCAN, for the crystal at rest and without moments. Every atom is held where it was in our DFT code's calculation of the quadrupole splitting.", "Ir: quadrupole splitting +2.48 mm/s, from Vzz = +16.1 along c and η = 0.", "Vzz is in 10²¹ V/m², and the splitting is for Q = +751 mb.", "Spin–orbit coupling is left out, which can move the gradients at and beside Ir.", "By ABINIT in r²SCAN, with every atom held where it was in our DFT code's calculation, the isomer shift of ¹⁹³Ir is −0.13 mm/s at Ir. ABINIT freezes the core electrons, so it has a straight-line calibration of its own, which misses 7 measured sites by 0.18 mm/s on average.", "ABINIT's shift is for our DFT code's structure, and comes from a line of its own, fitted to nearly the same measured crystals. The number of sites follows from the structure, which the repeat holds, so it isn't checked.", "In our repeats of about 150 crystals, VASP's gradients of over 10²¹ V/m² at Os to Hg differed in size from those of our DFT code by a median 19%, and were the larger four times in five."]}], "notes_on_the_results": {"notes": ["The parameters are for atoms at rest. Velocities are for the γ ray of 73 keV. The splitting has the sign of eQVzz, for the ground level's tabulated quadrupole moment Q of +751 mb (Stone, IAEA, INDC(NDS)-0833, 2021).", "By Löwdin's projections in our DFT code, Ir's d orbitals hold 8.06 electrons, and dxy + dx²−y² − (dxz + dyz)/2 − dz² is −0.30, with z along the axis of Vzz. These counts move charge from anions to cations, so they compare only between sites with like neighbours, and to about 0.03 electron. A positive imbalance makes Vzz more positive, but uneven p orbitals, which aren't counted, often outweigh it.", "The isomer shift is against Ir metal, from the density at the nucleus by a straight line that is fitted to the measured shifts of 7 sites. So few sites make the known error itself unsure, and five of them are complex ions, which we calculated in salts of our own choice.", "The remaining notes are on the crystal's structure and ground state.", "Another structure of this formula, one built by analogy with a form of Y₂RhSi₂, in space group C2/m, lies 33 meV per atom below the crystal."]}, "run_times": {"this_property": ["Our DFT code, r²SCAN single point with electric field gradients (10 atoms, 2,106 k-points): 62 s on 4 vCPUs (Intel Xeon).", "Our DFT code, r²SCAN single point with electric field gradients on a coarser k-mesh as a check (10 atoms, 980 k-points): 26 s on 4 vCPUs (Intel Xeon).", "Our DFT code, r²SCAN single point (10 atoms, 448 k-points): 17 s on 4 vCPUs (AMD EPYC).", "Together these used 7.0 vCPU-minutes."]}}